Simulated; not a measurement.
{"formula": "YScCr2Si2C", "space_group": "Cm", "property": "plasma frequency and Fermi velocity", "method": {"name": "r²SCAN", "program": "The DFT code and BoltzTraP2 26.3.1", "known_error": "In our tests on 28 metals, its plasma frequencies missed the measured ones by 13% in the median and were mostly too high, most of all in the magnets Fe and FeSn, at 1.7 and 2.6 times the measured."}, "notes": ["BoltzTraP2 interpolated the bands from 264 irreducible k-points. The sums over the Fermi surface are at 300 K, without spin–orbit coupling. The plasma frequency is Drude's, unscreened. All electrons are taken to have one mean free path λ, which isn't calculated. Correlations that make electrons heavier are left out.", "These are the figures of the magnetic order that is given, and can change much with that order.", "The remaining notes are on the crystal's structure and ground state.", "r²SCAN puts the magnetic metals Cr, Fe and Co too low in energy beside many of their compounds, so one that has been made can seem unstable, most of all where that element is among its competing phases.", "r²SCAN can give a metal moments that are too large, or that the real one lacks, and can choose the wrong order."], "structure": {"cell": {"a": 10.531, "b": 3.779, "c": 6.822, "beta": 125.99}, "sites": [["Y", "2a", 0, 0, 0], ["Sc", "2a", 0.1382, 0, 0.5812], ["Cr", "2a", 0.3666, 0, 0.2146], ["Cr", "2a", 0.7769, 0, 0.3767], ["Si", "2a", 0.4322, 0, 0.62], ["Si", "2a", 0.7073, 0, 0.9597], ["C", "2a", 0.5749, 0, 0.308]], "relaxed_in": "r²SCAN", "starting_structure": "a calculated one from the Open Quantum Materials Database"}, "values": {"plasma_frequency_eV": 1.9, "rms_fermi_velocity_1e5_m_per_s": 2.44, "resistivity_times_mean_free_path_1e-16_ohm_m2": 35.1, "lowest_plasma_frequency_eV": 1.22, "highest_plasma_frequency_eV": 2.52, "resistivity_times_mean_free_path_along_best_axis_1e-16_ohm_m2": 20.2, "resistivity_times_mean_free_path_along_worst_axis_1e-16_ohm_m2": 81.8}, "ground_state": {"method": "r²SCAN", "program": "dft", "energy_above_hull_meV_per_atom": 38, "magnetic_order": "antiferromagnetic"}, "notes_on_the_results": {"notes": ["The plasma frequency is 2.52 eV along b, 1.74 at 7° from c and 1.22 at 7° from the normal to the bc plane, with a root mean square of 1.90. On their own k-mesh, these sums have 0.36 states per eV and atom at the Fermi level.", "The resistivity times λ is 20.2 × 10⁻¹⁶ Ω m² along b, 42.3 along c and 81.8 normal to the bc plane, with a harmonic mean of 35.1."]}, "run_times": {"this_property": ["r²SCAN single point with band energies, 3 runs (14 atoms, 480 k-points, spin-polarised): from 42 s (bands at 112 k-points) to 90 s (bands at 320 k-points) on 16 vCPUs (AMD EPYC), summing to 3.3 min.", "BoltzTraP2, band interpolation and Boltzmann transport, 2 runs (14 atoms, 10 bands): 4 s (112 irreducible k-points) and 4 s (264 irreducible k-points) on 4 vCPUs (AMD EPYC).", "Together these used 54 vCPU-minutes."]}}